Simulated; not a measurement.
{"material": "amorphous SiO₂/largely crystalline HfO₂ with an oxide layer of Li", "family": "dipole layers between amorphous silica and largely crystalline hafnia", "design": {"dopant": "Li", "codopant": null, "share": 50}, "added_cations_1e14_per_cm2": {"Li": 7.26}, "method": "Learned potentials made this structure. NEP89 quenched the two films, and PET-MAD relaxed them, and then, with every mass set to 25 u, melted the middle of the stack at 5000 K, held it at 3200 K for 4.5 ps, cooled it to 1400 K in 9 ps and then to 100 K, and relaxed it. r²SCAN at 500 eV (PAW, Γ point, dipole correction) then relaxed it for up to 12 steps, towards 0.12 eV/Å. Atoms tagged 0 stayed where the potentials put them, and those tagged 2 moved as one body. The undoped stacks' and crystalline oxides' values were calculated beforehand in the DFT code, with the same PAW files. A threshold shift is the vacuum step of a blank, which is the same stack with a layer of HfO₂, less this stack's.", "check_against_measurements": "This method missed its check: for six elements, differences between mean shifts were 0.32 V off, where 0.25 was allowed and predicting no change gives 0.44. That supports a large change's direction, and not its size. The other quantities are unchecked. No measured shift was compared for Li.", "limits": "There is no silicon channel, gate metal or fixed charge, and the layer was put at the interface by hand. The potentials have no explicit long-range electrostatics. PET-MAD's energies favour large dipoles more than r²SCAN's do, so it probably exaggerates differences between layers. The slab's free faces can set its gap. The melt's height is fixed by an assumed volume for each oxide, which the added thickness mostly repeats.", "note": "This is one small glass. Its step scatters from glass to glass by 0.6 to 1.2 V, depending on the layer, so only the mean of many is a prediction. A state's shares are as the DFT code divides it among the atoms, and another division would give other shares.", "zero_of_the_shifts": "The blank only adds HfO₂ to HfO₂, which should shift nothing, yet its vacuum step lies 0.26 ± 0.05 V from that of the stack with no layer, for an unknown cause. So the zero of these shifts is unsure by about that much, and those from the blank were mostly more negative than the measured ones.", "threshold_shift_of_all_cells_V": {"mean": -0.852, "standard_error": 0.079, "cells": 126, "mean_from_the_stack_with_no_layer": -0.586}, "r2SCAN": {"vacuum_step_hafnia_less_silica_eV": -1.061, "slab_gap_eV": 3.077, "highest_filled_state_shares": {"O": 0.93, "Si": 0.05, "Hf": 0.01, "Li": 0.02}, "lowest_empty_state_shares": {"O": 0.4, "Si": 0.0, "Hf": 0.6, "Li": 0.0}, "threshold_shift_V": -0.308, "largest_force_left_eV_per_angstrom": 0.515, "dopants": {"Li": {"effective_coordination_number": 2.79, "oxygen_bond_angstrom": 1.936, "share_of_its_oxygens_on_Si": 0.57, "share_of_its_oxygens_on_Hf": 0.57}}, "Si_O_Si_bridges": 44, "oxygens_on_one_Si": 9, "O_O_bonds": 0}, "structure_from_the_learned_potentials": {"cell_angstrom": [10.5, 10.5, 28.0], "elements": "O O Si O O O O Si Si O O Si O O O Si O O Si Si Si O O Si O O O Si O O Si Si O O O O O Si Si O O O Si Si O O Si O O Si O O O O O O O O O Si O Si Si O O O O Si Si O O Si Hf O O O Hf Hf O O O Hf O Hf O Hf Hf O O Hf Hf O O O O Hf O O O O Hf Hf O Hf Hf O O O O O O O O O Hf Hf Hf Hf O O O O O Hf O O Hf O O O O Hf O O O Hf Hf O O O Hf O O O O Li Li Li Li Li O O Li Li O Li", "tags": "100010111010110001101101111100110011101101010001000101011110010100001000112212121111212222222122211212122112112211121222122111111112122211221221111111111111", "positions_angstrom": [[9.828, 2.948, 10.575], [0.514, 7.755, 8.283], [7.578, 5.099, 6.321], [5.448, 2.96, 7.675], [9.978, 8.426, 14.96], [6.96, 9.418, 6.104], [7.921, 1.218, 10.833], [9.081, 3.451, 11.931], [2.599, 0.579, 9.764], [1.35, 4.02, 5.737], [2.358, 9.15, 13.518], [0.034, 3.964, 6.721], [1.246, 1.419, 9.866], [4.749, 10.117, 13.159], [3.249, 5.728, 5.967], [6.077, 6.374, 8.575], [7.47, 6.648, 5.747], [10.21, 5.999, 10.273], [10.137, 1.351, 10.274], [3.808, 7.034, 6.731], [6.768, 4.559, 13.054], [7.714, 4.292, 11.659], [5.039, 7.69, 5.902], [8.664, 0.627, 12.463], [1.883, 4.916, 11.531], [5.917, 2.617, 9.959], [7.892, 4.862, 14.174], [5.497, 6.725, 11.467], [6.71, 7.757, 8.008], [0.316, 5.029, 7.913], [6.575, 1.148, 9.928], [3.154, 10.438, 12.958], [4.504, 6.445, 8.105], [2.979, 3.756, 7.808], [5.644, 3.484, 13.187], [2.922, 10.431, 11.259], [10.129, 4.565, 12.57], [4.164, 3.02, 8.632], [0.44, 5.684, 11.712], [7.382, 10.056, 12.557], [4.05, 3.232, 5.484], [2.151, 6.172, 9.336], [5.555, 2.891, 6.069], [8.76, 9.544, 15.104], [9.461, 0.794, 8.915], [3.743, 1.508, 9.041], [9.966, 0.881, 7.386], [5.54, 0.212, 10.775], [0.534, 10.145, 7.073], [2.902, 4.169, 6.217], [2.411, 9.718, 8.812], [6.248, 6.097, 10.142], [6.595, 4.036, 5.557], [6.041, 6.044, 12.784], [0.008, 2.388, 7.109], [7.334, 8.902, 15.193], [5.634, 8.307, 11.498], [3.902, 6.508, 11.147], [0.608, 7.093, 12.431], [0.559, 6.25, 8.924], [9.084, 4.483, 6.156], [5.894, 9.817, 12.065], [1.488, 8.949, 7.727], [3.925, 4.074, 9.995], [8.576, 0.774, 6.576], [6.12, 1.372, 5.894], [6.996, 5.216, 7.856], [7.029, 0.372, 6.83], [3.0, 5.324, 10.431], [2.605, 8.134, 6.841], [6.599, 0.377, 8.454], [6.583, 7.89, 6.384], [2.766, 1.927, 15.638], [0.001, 1.65, 18.324], [6.452, 5.45, 22.508], [1.533, 0.202, 20.702], [4.331, 4.053, 18.465], [2.644, 8.948, 20.984], [8.49, 3.552, 16.791], [9.31, 3.7, 20.503], [1.461, 0.578, 16.257], [1.866, 5.14, 16.64], [3.515, 6.397, 16.353], [9.603, 3.418, 18.453], [4.01, 1.952, 22.472], [1.079, 7.765, 14.222], [0.057, 0.198, 22.089], [4.063, 0.202, 20.508], [9.258, 1.951, 22.463], [2.647, 1.951, 20.992], [7.894, 5.449, 20.98], [9.257, 5.454, 22.459], [6.453, 8.944, 22.508], [10.056, 0.366, 11.56], [1.201, 1.95, 22.516], [5.308, 0.196, 22.093], [4.06, 3.698, 20.508], [10.486, 9.334, 18.478], [2.841, 1.338, 13.687], [6.779, 3.697, 20.701], [3.574, 7.274, 18.165], [5.307, 7.196, 22.086], [1.459, 7.21, 17.534], [5.308, 3.697, 22.094], [7.896, 1.948, 20.985], [6.656, 5.9, 16.406], [1.091, 5.916, 14.929], [1.53, 3.699, 20.702], [2.71, 5.333, 18.824], [2.862, 9.194, 18.807], [9.307, 7.198, 20.496], [6.78, 0.198, 20.698], [2.789, 1.692, 18.874], [5.282, 8.254, 17.688], [8.621, 0.102, 18.293], [0.055, 3.699, 22.091], [6.882, 7.011, 18.128], [2.644, 5.451, 20.986], [1.2, 5.452, 22.51], [9.312, 0.203, 20.501], [5.267, 5.776, 18.592], [4.058, 7.197, 20.502], [6.452, 1.946, 22.512], [4.826, 0.554, 18.388], [8.092, 2.018, 18.942], [9.251, 0.106, 13.941], [1.479, 0.237, 18.198], [1.264, 3.325, 15.59], [6.65, 0.17, 17.748], [8.076, 5.481, 18.926], [4.11, 0.709, 16.585], [0.055, 7.199, 22.083], [7.97, 8.706, 18.906], [1.527, 7.2, 20.691], [4.01, 8.947, 22.458], [7.894, 8.948, 20.978], [8.436, 5.349, 15.996], [5.424, 2.425, 18.492], [6.778, 7.198, 20.691], [1.202, 8.946, 22.508], [10.189, 7.335, 18.418], [9.259, 8.95, 22.453], [4.008, 5.452, 22.463], [3.471, 3.672, 16.694], [0.096, 5.048, 17.757], [0.77, 4.225, 14.103], [3.192, 8.449, 10.743], [6.053, 9.557, 16.271], [7.0, 2.706, 17.624], [7.011, 4.085, 9.919], [9.101, 0.02, 16.394], [8.801, 2.254, 12.955], [10.247, 1.24, 15.455], [5.145, 6.385, 15.489], [8.851, 7.1, 17.012], [5.005, 2.809, 11.644]]}, "structure_after_r2SCAN": {"cell_angstrom": [10.5, 10.5, 28.0], "elements": "O O Si O O O O Si Si O O Si O O O Si O O Si Si Si O O Si O O O Si O O Si Si O O O O O Si Si O O O Si Si O O Si O O Si O O O O O O O O O Si O Si Si O O O O Si Si O O Si Hf O O O Hf Hf O O O Hf O Hf O Hf Hf O O Hf Hf O O O O Hf O O O O Hf Hf O Hf Hf O O O O O O O O O Hf Hf Hf Hf O O O O O Hf O O Hf O O O O Hf O O O Hf Hf O O O Hf O O O O Li Li Li Li Li O O Li Li O Li", "tags": "100010111010110001101101111100110011101101010001000101011110010100001000112212121111212222222122211212122112112211121222122111111112122211221221111111111111", "positions_angstrom": [[9.781, 2.888, 10.495], [0.514, 7.755, 8.283], [7.578, 5.099, 6.321], [5.448, 2.96, 7.675], [10.002, 8.238, 14.835], [6.96, 9.418, 6.104], [7.823, 1.241, 10.863], [8.969, 3.351, 11.82], [2.637, 0.525, 9.779], [1.35, 4.02, 5.737], [2.291, 8.898, 13.45], [0.034, 3.964, 6.721], [1.291, 1.409, 9.873], [4.661, 10.07, 13.196], [3.249, 5.728, 5.967], [6.077, 6.374, 8.575], [7.47, 6.648, 5.747], [10.252, 6.057, 10.318], [10.207, 1.321, 10.24], [3.808, 7.034, 6.731], [6.682, 4.54, 12.979], [7.57, 4.144, 11.588], [5.039, 7.69, 5.902], [8.598, 0.566, 12.381], [1.813, 4.627, 11.36], [5.864, 2.603, 9.935], [7.862, 4.667, 14.075], [5.428, 6.709, 11.464], [6.71, 7.757, 8.008], [0.316, 5.029, 7.913], [6.5, 1.128, 9.936], [3.035, 10.268, 12.957], [4.504, 6.445, 8.105], [2.979, 3.756, 7.808], [5.451, 3.593, 13.182], [2.85, 10.398, 11.29], [9.979, 4.488, 12.451], [4.164, 3.02, 8.632], [0.473, 5.518, 11.713], [7.27, 10.062, 12.5], [4.05, 3.232, 5.484], [2.157, 6.171, 9.342], [5.555, 2.891, 6.069], [8.692, 9.266, 14.873], [9.461, 0.794, 8.915], [3.743, 1.508, 9.041], [9.966, 0.881, 7.386], [5.44, 0.202, 10.759], [0.534, 10.145, 7.073], [2.902, 4.169, 6.217], [2.411, 9.718, 8.812], [6.185, 6.081, 10.134], [6.595, 4.036, 5.557], [6.127, 6.062, 12.723], [0.008, 2.388, 7.109], [7.278, 8.606, 14.83], [5.55, 8.28, 11.477], [3.836, 6.348, 11.306], [0.979, 6.801, 12.562], [0.559, 6.25, 8.924], [9.084, 4.483, 6.156], [5.779, 9.785, 12.04], [1.488, 8.949, 7.727], [3.975, 4.08, 9.961], [8.576, 0.774, 6.576], [6.12, 1.372, 5.894], [6.996, 5.216, 7.856], [7.029, 0.372, 6.83], [2.974, 5.26, 10.412], [2.605, 8.134, 6.841], [6.599, 0.377, 8.454], [6.583, 7.89, 6.384], [2.293, 1.603, 15.577], [-0.629, 1.26, 18.139], [5.786, 5.07, 22.238], [0.867, -0.178, 20.432], [3.82, 3.616, 18.232], [1.978, 8.569, 20.714], [7.757, 3.086, 16.584], [8.644, 3.321, 20.234], [1.026, 0.178, 16.096], [1.177, 4.714, 16.531], [2.738, 6.348, 15.889], [8.896, 2.966, 18.2], [3.344, 1.572, 22.203], [1.151, 7.351, 14.544], [-0.608, -0.181, 21.82], [3.397, -0.177, 20.238], [8.593, 1.572, 22.194], [1.981, 1.572, 20.723], [7.228, 5.07, 20.71], [8.591, 5.075, 22.19], [5.788, 8.565, 22.239], [9.995, 0.315, 11.48], [0.535, 1.57, 22.246], [4.643, -0.183, 21.823], [3.395, 3.319, 20.239], [9.878, 8.923, 18.332], [2.571, 1.144, 13.666], [6.114, 3.318, 20.432], [2.935, 6.936, 17.888], [4.641, 6.817, 21.817], [0.819, 6.816, 17.328], [4.642, 3.318, 21.824], [7.23, 1.569, 20.716], [6.047, 5.624, 16.092], [0.457, 5.487, 14.876], [0.864, 3.32, 20.433], [2.11, 4.93, 18.512], [2.216, 8.802, 18.551], [8.642, 6.819, 20.227], [6.114, -0.181, 20.429], [2.149, 1.356, 18.558], [4.626, 8.085, 17.677], [8.087, -0.297, 18.045], [-0.611, 3.32, 21.822], [6.219, 6.716, 17.811], [1.978, 5.072, 20.717], [0.534, 5.073, 22.24], [8.646, -0.176, 20.232], [4.581, 5.466, 18.205], [3.392, 6.818, 20.233], [5.787, 1.566, 22.243], [4.342, -0.065, 18.062], [7.447, 1.59, 18.698], [9.189, -0.041, 13.834], [0.853, -0.134, 18.003], [0.621, 2.875, 15.66], [6.171, -0.105, 17.262], [7.362, 5.171, 18.628], [3.655, 0.305, 16.309], [-0.611, 6.82, 21.814], [7.303, 8.375, 18.65], [0.861, 6.82, 20.422], [3.344, 8.568, 22.189], [7.228, 8.569, 20.709], [7.882, 4.985, 15.991], [4.8, 1.936, 18.244], [6.112, 6.819, 20.421], [0.536, 8.567, 22.239], [9.536, 6.967, 18.225], [8.593, 8.571, 22.184], [3.342, 5.073, 22.194], [3.038, 3.482, 16.369], [-0.681, 4.688, 17.52], [-0.224, 3.798, 14.224], [2.209, 7.991, 11.786], [5.826, 9.562, 15.496], [6.351, 1.804, 17.138], [6.919, 4.084, 9.824], [8.8, -0.29, 16.233], [8.827, 2.185, 12.928], [9.896, 1.055, 15.342], [4.368, 5.215, 15.302], [8.246, 6.84, 16.787], [4.902, 2.885, 11.577]]}, "run_times": ["melt and quench of 2 cells with the learned potential PET-MAD, 64 runs (156 atoms): 1,979 to 5,468 s each on 4 vCPUs (AMD EPYC, Intel Xeon).", "r²SCAN relaxation, 126 runs (156 atoms): 79 to 797 s each on 16 vCPUs (AMD EPYC, Intel Xeon).", "HSE06 single point, 4 runs (156 atoms): 360 to 636 s each on 16 vCPUs (AMD EPYC, Intel Xeon)."]}